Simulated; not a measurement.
{"material": "amorphous Si₅₃Mg₂₃Y₁₉B₅ oxide", "family": "silicate glasses and oxynitrides", "design": {"base": "Si", "second": "Mg", "second_percent": 23, "third": "Y", "third_percent": 19, "fourth": "B", "fourth_percent": 5, "nitrogen": 0}, "nominal_atomic_percent": {"B": 1.89, "Mg": 8.68, "O": 62.26, "Si": 20.0, "Y": 7.17}, "method": "One cell of this glass, which learned potentials quenched from the melt and DFT then relaxed. One cell's values scatter about the glass's. Springs kept the hot anions from pairing. So fast a quench leaves more disorder than a real glass has, and the composition may really crystallise or unmix. VASP then calculated the cells in r²SCAN+rVV10 at one k-point, without spin. A cell counts as relaxed if no force is over 0.15 eV/Å. A learned potential proposes how the ions follow a strain or a field, and directions in which it slides are pinned. That can leave one cell's modulus a fifth too high. The moduli are Voigt's averages, an upper bound. Neighbours are counted within 1.32 times the cation's usual distance to its three nearest anions, and their means are over the cations. The mean bond length averages each kind of bond's median. The formation energy is from the elements' crystals and molecules, whose runs had their own cutoff and k-meshes, with no correction. The electrons' responses are plain r²SCAN's. The spectrum is of independent electrons on a finer mesh, with the empty bands raised by HSE06's shift. Tauc's line is fitted where α is 30,000 to 200,000 per cm, and no gap is given where it ends well below the cells' lowest transitions. The index is at 633 nm, from ε∞ in a finite field, with that spectrum's dispersion.", "check_against_measurements": {"summary": "Against measurements on dense films and bulk glasses of oxides and oxynitrides, this method's mean error, and its root-mean-square error in a change, were: density 1% low and 5% (45 cases); Young's modulus 18% low and 21% (29 cases); index 1% high and 3% (34 cases); dielectric constant κ 3% low and 37% (76 cases); Tauc gap 13% low and 23% (31 cases, and 1 with no value). Over amorphous materials of all sorts, they were 1% high and 2% for 50 bond lengths, and 1% high and 13% for 53 coordination numbers. No formation energy or thermal conductivity was compared.", "properties": {"density": {"bar": "met", "least_change_taken_as_resolved": "12%"}, "Young's modulus": {"bar": "missed, with an error in a change of 21% (23% among films), against a bar of 11% and 64% for predicting no change", "least_change_taken_as_resolved": "26%"}, "refractive index": {"bar": "missed, with an error in a change of 4.1% among films, against a bar of 3.5% and 19% for predicting no change", "least_change_taken_as_resolved": "7%"}, "dielectric constant κ": {"bar": "missed, with an error in a change of 37% (45% among films), against a bar of 15% and 90% for predicting no change", "least_change_taken_as_resolved": "57%"}, "Tauc gap": {"bar": "missed, with an error in a change of 23%, against a bar of 9% and 39% for predicting no change", "least_change_taken_as_resolved": "26%"}, "mean bond length": {"bar": "missed, with an error in a change of 2.7% among films, against a bar of 2% and 22% for predicting no change", "least_change_taken_as_resolved": "4%"}, "mean coordination number": {"bar": "missed, with an error in a change of 13% (15% among films), against a bar of 10% and 69% for predicting no change", "least_change_taken_as_resolved": "17%"}}}, "atoms_in_the_cell": {"B": 2, "Mg": 9, "O": 64, "Si": 20, "Y": 8}, "density_g_per_cm3": 3.244, "youngs_modulus_gpa": 87.392, "mean_coordination": 4.538, "mean_bond_length_angstrom": 1.89, "formation_energy_ev_per_atom": -3.143, "static_dielectric_constant": 7.916, "refractive_index": 1.66, "tauc_gap_ev": 6.392, "bulk_modulus_gpa": 67.963, "shear_modulus_gpa": 33.986, "electronic_dielectric_constant": 2.713, "hse06_gap_between_levels_at_gamma_ev": 5.479, "failures": [], "structure_from_the_learned_potential": {"cubic_cell_side_angstrom": 10.921, "positions_angstrom": {"B": [[3.039, 9.38, 8.729], [3.46, 5.787, 1.164]], "Mg": [[6.455, 9.863, 6.765], [7.52, 2.62, 2.621], [8.42, 4.782, 0.953], [1.72, 10.862, 5.76], [7.338, 0.363, 9.273], [2.093, 7.132, 10.571], [2.589, 2.946, 9.404], [1.93, 0.8, 2.162], [4.344, 2.958, 1.987]], "O": [[3.077, 4.204, 7.759], [2.484, 2.671, 2.533], [4.841, 10.827, 7.193], [6.828, 4.894, 7.08], [2.566, 10.642, 8.778], [7.493, 1.971, 5.163], [5.497, 0.189, 4.636], [9.431, 5.124, 5.105], [0.166, 3.824, 3.572], [6.985, 7.316, 3.181], [5.06, 2.375, 6.11], [7.94, 4.314, 9.495], [3.5, 4.269, 4.64], [3.901, 7.013, 0.736], [4.015, 1.879, 8.574], [10.407, 6.04, 2.617], [0.402, 9.839, 9.791], [9.448, 5.503, 7.72], [2.292, 10.729, 0.482], [1.095, 1.597, 9.664], [6.916, 3.419, 0.863], [9.023, 2.682, 7.482], [5.314, 0.117, 10.4], [2.498, 6.501, 3.38], [8.952, 9.175, 5.021], [4.926, 8.793, 3.356], [9.096, 8.527, 10.141], [5.426, 4.803, 9.989], [6.321, 2.249, 9.539], [4.647, 6.674, 8.107], [10.025, 4.031, 0.285], [6.154, 8.292, 5.667], [3.978, 2.46, 0.058], [0.276, 8.555, 3.262], [10.692, 7.16, 5.948], [3.823, 0.014, 2.585], [8.943, 8.085, 1.868], [3.087, 9.743, 4.88], [8.518, 4.256, 2.84], [6.356, 8.625, 0.848], [9.85, 1.061, 5.598], [4.169, 5.023, 2.128], [2.672, 1.487, 6.337], [0.297, 7.856, 0.683], [5.014, 6.268, 4.414], [5.698, 2.506, 3.395], [2.312, 5.325, 0.593], [10.072, 10.225, 1.118], [8.709, 1.081, 2.34], [1.968, 6.501, 8.572], [8.948, 1.128, 10.475], [7.591, 6.818, 8.78], [7.34, 6.34, 0.684], [9.307, 8.542, 7.584], [7.738, 0.42, 7.288], [0.759, 4.853, 6.61], [2.95, 6.556, 6.17], [2.918, 8.746, 7.523], [1.142, 0.703, 3.999], [0.436, 9.502, 5.972], [0.154, 1.628, 1.316], [3.419, 8.647, 9.832], [0.98, 4.142, 9.173], [6.989, 9.298, 8.756]], "Si": [[6.56, 3.721, 10.248], [3.218, 7.165, 7.618], [4.86, 1.581, 9.958], [4.131, 1.29, 7.036], [7.377, 7.635, 1.643], [7.889, 5.302, 8.153], [1.675, 4.944, 7.984], [10.376, 9.134, 10.883], [10.451, 7.618, 2.217], [10.275, 5.638, 6.354], [3.728, 5.537, 3.675], [8.563, 1.543, 6.439], [4.308, 10.206, 3.942], [5.92, 1.775, 4.819], [9.97, 8.688, 6.123], [5.845, 7.713, 4.248], [8.256, 8.333, 8.77], [9.644, 0.916, 1.019], [1.549, 0.095, 10.003], [9.802, 4.797, 3.576]], "Y": [[10.023, 10.727, 3.888], [5.649, 6.947, 10.112], [4.344, 9.615, 0.867], [0.844, 3.792, 1.44], [10.048, 2.865, 9.373], [4.77, 4.923, 6.5], [1.799, 7.938, 4.828], [1.793, 2.767, 4.601]]}}, "structure_relaxed_by_dft": {"cubic_cell_side_angstrom": 10.911, "positions_angstrom": {"B": [[3.065, 9.382, 8.723], [3.464, 5.771, 1.162]], "Mg": [[6.447, 9.855, 6.78], [7.503, 2.625, 2.602], [8.4, 4.775, 0.935], [1.697, 10.861, 5.765], [7.323, 0.355, 9.276], [2.098, 7.11, 10.555], [2.595, 2.97, 9.411], [1.931, 0.795, 2.171], [4.336, 2.948, 1.998]], "O": [[3.079, 4.205, 7.753], [2.478, 2.667, 2.531], [4.844, 10.825, 7.212], [6.833, 4.878, 7.056], [2.578, 10.641, 8.788], [7.496, 1.959, 5.174], [5.492, 0.194, 4.649], [9.415, 5.084, 5.103], [0.169, 3.817, 3.548], [6.989, 7.311, 3.188], [5.062, 2.381, 6.117], [7.926, 4.3, 9.484], [3.489, 4.271, 4.632], [3.899, 7.005, 0.742], [3.999, 1.889, 8.575], [10.406, 6.057, 2.652], [0.398, 9.838, 9.769], [9.448, 5.499, 7.716], [2.275, 10.7, 0.5], [1.105, 1.611, 9.678], [6.903, 3.409, 0.853], [9.025, 2.707, 7.465], [5.303, 0.106, 10.399], [2.523, 6.53, 3.354], [8.947, 9.175, 4.993], [4.921, 8.783, 3.375], [9.092, 8.501, 10.118], [5.41, 4.804, 9.967], [6.304, 2.239, 9.524], [4.653, 6.67, 8.08], [10.015, 4.036, 0.284], [6.171, 8.286, 5.68], [3.972, 2.452, 0.075], [0.286, 8.578, 3.252], [10.666, 7.142, 5.914], [3.825, 0.026, 2.593], [8.935, 8.081, 1.862], [3.076, 9.749, 4.889], [8.51, 4.254, 2.821], [6.349, 8.629, 0.858], [9.86, 1.055, 5.606], [4.175, 5.011, 2.132], [2.672, 1.491, 6.328], [0.295, 7.847, 0.682], [5.023, 6.259, 4.42], [5.694, 2.51, 3.404], [2.322, 5.302, 0.574], [10.049, 10.208, 1.103], [8.67, 1.074, 2.326], [1.972, 6.504, 8.55], [8.929, 1.128, 10.451], [7.576, 6.797, 8.773], [7.32, 6.335, 0.684], [9.275, 8.515, 7.559], [7.747, 0.419, 7.299], [0.766, 4.844, 6.591], [2.94, 6.556, 6.144], [2.936, 8.751, 7.512], [1.139, 0.703, 3.997], [0.436, 9.482, 5.989], [0.134, 1.616, 1.322], [3.443, 8.632, 9.823], [0.975, 4.148, 9.164], [6.967, 9.276, 8.754]], "Si": [[6.539, 3.714, 10.229], [3.223, 7.167, 7.589], [4.844, 1.568, 9.955], [4.124, 1.296, 7.039], [7.368, 7.63, 1.644], [7.887, 5.285, 8.143], [1.673, 4.943, 7.971], [10.366, 9.121, 10.859], [10.444, 7.625, 2.22], [10.263, 5.621, 6.34], [3.735, 5.541, 3.671], [8.57, 1.543, 6.445], [4.303, 10.201, 3.954], [5.925, 1.778, 4.828], [9.954, 8.673, 6.106], [5.853, 7.705, 4.26], [8.238, 8.311, 8.755], [9.616, 0.906, 1.01], [1.548, 0.098, 10.003], [9.793, 4.79, 3.566]], "Y": [[10.007, 10.732, 3.869], [5.632, 6.961, 10.088], [4.335, 9.593, 0.888], [0.857, 3.768, 1.415], [10.034, 2.868, 9.367], [4.775, 4.901, 6.49], [1.793, 7.943, 4.817], [1.783, 2.768, 4.601]]}}, "run_times": ["melt and quench on the learned potential PET-MAD-S 1.6 (with VASP's single points, to correct its pressure), 6 runs (98 to 103 atoms): 5,877 to 7,697 s each on 4 vCPUs (AMD EPYC).", "r²SCAN+rVV10 relaxation in VASP, 6 runs (98 to 103 atoms): 305 to 717 s each on 16 vCPUs (AMD EPYC, Intel Xeon).", "r²SCAN response to a field in VASP, 4 runs (98 to 103 atoms): 745 to 1,787 s each on 16 vCPUs (AMD EPYC, Intel Xeon).", "r²SCAN+rVV10 force constants in VASP, 4 runs (98 to 103 atoms): 488 to 739 s each on 16 vCPUs (AMD EPYC, Intel Xeon).", "r²SCAN+rVV10 elastic constants in VASP, 6 runs (98 to 103 atoms): 703 to 1,165 s each on 16 vCPUs (AMD EPYC, Intel Xeon).", "HSE06 levels in VASP, 4 runs (98 to 103 atoms): 232 to 306 s each on 16 vCPUs (AMD EPYC).", "r²SCAN optical spectrum in VASP, 4 runs (98 to 103 atoms): 472 to 926 s each on 16 vCPUs (AMD EPYC, Intel Xeon)."]}